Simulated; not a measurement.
{"material": "In₀.₇₅Ga₀.₂₅As₀.₁₈₇₅P₀.₈₁₂₅/Zn₀.₆₈₇₅Cd₀.₃₁₂₅Se₀.₇₅Te₀.₂₅ on InP(110)", "family": "junctions between semiconductors of different families", "design": {"substrate": "InP", "face": "110", "first": "In0.75Ga0.25As0.1875P0.8125", "second": "Zn0.6875Cd0.3125Se0.75Te0.25"}, "junction": "In₀.₇₅Ga₀.₂₅As₀.₁₈₇₅P₀.₈₁₂₅/Zn₀.₆₈₇₅Cd₀.₃₁₂₅Se₀.₇₅Te₀.₂₅ on InP(110)", "substrate": "InP", "face": "110", "method": "VASP. Each layer is strained to the substrate's lattice and relaxed in r²SCAN+rVV10. Its band edges are HSE06's, plus the shift that spin–orbit coupling gives the valence edge in r²SCAN. A superlattice of the two, relaxed in r²SCAN, lines them up. An alloy's conduction edge is the centre of its lowest unfolded valley. Its valence edge comes from the centre of its cell's three top levels, split again by the standard three-band formula, with its parents' calculated splitting under this strain and the cell's own strength of spin–orbit coupling.", "check_against_measurements": {"summary": "Against 14 measured junctions between families, the barrier for holes missed by 0.38 eV on average and by up to 0.75. Ten have germanium or its tin alloy as one side, six of them from one laboratory, and all ten steps came out too large in size. Only two join a III–V to a II–VI, and both came out about 0.2 eV too small. The other two, with silicon and copper chloride, came out 0.6 eV too small, and silicon-rich layers were left out of these rules after that was seen. Ten were measured on (001), where the offset depends on the interface's make-up, and all were calculated on (110). Barriers for electrons missed by 0.34 on average, their changes were no better than predicting none, and the gaps weren't scored.", "properties": {"barrier for holes": {"bar": "missed, with values 0.38 eV off on average against a bar of 0.34, though its error in a change is 0.17 where predicting no change has 0.49", "least_change_taken_as_resolved": "0.65 eV"}}, "failed": {"barrier for electrons": "an error in a change of 0.34 eV, against a bar of 0.17 and 0.33 for predicting no change"}}, "limits": "The atoms are at rest and the interfaces abrupt. Each layer is taken as coherent and uniform, whether or not it could be grown so. This method's gaps are mostly too small, by up to about 0.3 eV in cubic III–V compounds, 0.5 in cubic II–VI ones and 0.9 in ZnO, so it can close a narrow gap that is really open. Real interfaces between families mix and dope each other, which is left out. Against the centre of the top levels in cells of 256 atoms, in r²SCAN without spin–orbit coupling, an alloy's valence edge was mostly within 0.04 eV, but up to 0.12 too low in alloys of very unlike anions, whose highest, partly localised level lay up to 0.18 above it. The small cell also mixes the valleys, so the conduction edge can lie 0.3 eV above the cell's lowest level, and is then uncertain by about 0.1.", "definition": "A barrier is the step in energy that a carrier meets in passing from the first layer into the second, as the mean of the superlattice's two interfaces. For electrons it is the second layer's conduction edge less the first's, and for holes the first layer's valence edge less the second's.", "barriers_eV": {"HSE06": {"electrons": 0.199, "holes": 0.426}, "HSE06 with spin–orbit coupling": {"electrons": 0.199, "holes": 0.274}}, "alignment_as_calculated": "of type I, with both carriers in the first layer, though its smaller barrier is near enough to zero for the method's error to change the type", "first_layer": {"material": "In0.75Ga0.25As0.1875P0.8125", "cell": "one special quasirandom structure of 32 atoms", "unstrained_a_by_Vegards_law_A": 5.811, "mean_strain_in_plane_percent": 1.27, "strain_along_growth_axis_percent": -0.92, "mean_tensile_stress_in_plane_GPa": 1.8, "mean_bond_lengths_A": {"Ga–As": 2.48, "Ga–P": 2.408, "In–As": 2.617, "In–P": 2.558}, "band_gap_eV": {"HSE06": 1.173, "HSE06 with spin–orbit coupling": 1.152}, "HSE06_valleys_above_conduction_edge_eV": {"Γ": [0.0], "L": [0.67, 0.67, 0.85, 0.85], "X": [1.02, 1.01, 0.97], "Δ": [1.05, 1.06, 1.03]}, "splitting_of_top_two_valence_bands_from_its_parents_under_this_strain_eV": 0.108, "small_cells_own_highest_level_above_the_valence_edge_eV": 0.024, "structure_before_relaxing": {"cell_A": [[8.323, 0.0, 0.0], [0.0, 11.77, 0.0], [0.0, 0.0, 8.156]], "symbols": ["In", "As", "In", "P", "In", "P", "In", "P", "In", "As", "Ga", "P", "In", "P", "In", "P", "Ga", "P", "In", "P", "Ga", "P", "In", "P", "Ga", "As", "In", "P", "In", "P", "In", "P"], "positions_A": [[0.0, 0.0, 1.019], [0.0, 1.471, 3.058], [2.081, 2.942, 3.058], [2.081, 4.414, 1.019], [0.0, 0.0, 5.097], [0.0, 1.471, 7.136], [2.081, 2.942, 7.136], [2.081, 4.414, 5.097], [0.0, 5.885, 1.019], [0.0, 7.356, 3.058], [2.081, 8.828, 3.058], [2.081, 10.299, 1.019], [0.0, 5.885, 5.097], [0.0, 7.356, 7.136], [2.081, 8.828, 7.136], [2.081, 10.299, 5.097], [4.161, 0.0, 1.019], [4.161, 1.471, 3.058], [6.242, 2.942, 3.058], [6.242, 4.414, 1.019], [4.161, 0.0, 5.097], [4.161, 1.471, 7.136], [6.242, 2.942, 7.136], [6.242, 4.414, 5.097], [4.161, 5.885, 1.019], [4.161, 7.356, 3.058], [6.242, 8.828, 3.058], [6.242, 10.299, 1.019], [4.161, 5.885, 5.097], [4.161, 7.356, 7.136], [6.242, 8.828, 7.136], [6.242, 10.299, 5.097]]}, "structure_after_relaxing": {"cell_A": [[8.323, 0.0, 0.0], [0.0, 11.77, 0.0], [0.0, 0.0, 8.142]], "symbols": ["In", "As", "In", "P", "In", "P", "In", "P", "In", "As", "Ga", "P", "In", "P", "In", "P", "Ga", "P", "In", "P", "Ga", "P", "In", "P", "Ga", "As", "In", "P", "In", "P", "In", "P"], "positions_A": [[0.019, -0.063, 0.993], [-0.003, 1.516, 3.041], [2.182, 2.935, 3.03], [2.196, 4.476, 0.995], [0.019, -0.06, 5.113], [0.005, 1.478, 7.136], [2.132, 2.876, 7.145], [2.094, 4.384, 5.108], [0.014, 5.879, 1.001], [0.107, 7.522, 3.054], [2.151, 8.932, 3.035], [2.193, 10.323, 1.088], [0.017, 5.876, 5.105], [-0.005, 7.424, 7.123], [2.138, 8.829, 7.141], [2.204, 10.297, 5.017], [4.15, -0.032, 1.025], [4.16, 1.301, 3.053], [6.136, 2.942, 3.033], [6.121, 4.502, 1.008], [4.151, -0.038, 5.082], [4.143, 1.281, 7.126], [6.18, 2.881, 7.146], [6.228, 4.411, 5.1], [4.141, 5.871, 0.982], [4.068, 7.362, 2.96], [6.189, 8.91, 3.04], [6.134, 10.406, 0.997], [4.146, 5.869, 5.119], [4.158, 7.279, 7.223], [6.177, 8.832, 7.144], [6.127, 10.38, 5.114]]}}, "second_layer": {"material": "Zn0.6875Cd0.3125Se0.75Te0.25", "cell": "one special quasirandom structure of 32 atoms", "unstrained_a_by_Vegards_law_A": 5.901, "mean_strain_in_plane_percent": -0.27, "strain_along_growth_axis_percent": 0.28, "mean_tensile_stress_in_plane_GPa": -0.2, "mean_bond_lengths_A": {"Cd–Se": 2.633, "Cd–Te": 2.765, "Zn–Se": 2.474, "Zn–Te": 2.611}, "band_gap_eV": {"HSE06": 1.798, "HSE06 with spin–orbit coupling": 1.626}, "HSE06_valleys_above_conduction_edge_eV": {"Γ": [0.0], "L": [1.35, 1.34, 1.26, 1.27], "X": [1.73, 1.73, 1.62], "Δ": [1.84, 1.83, 1.74]}, "splitting_of_top_two_valence_bands_from_its_parents_under_this_strain_eV": 0.018, "small_cells_own_highest_level_above_the_valence_edge_eV": 0.062, "structure_before_relaxing": {"cell_A": [[8.323, 0.0, 0.0], [0.0, 11.77, 0.0], [0.0, 0.0, 8.359]], "symbols": ["Zn", "Se", "Zn", "Se", "Zn", "Te", "Zn", "Se", "Zn", "Se", "Cd", "Se", "Zn", "Te", "Cd", "Se", "Cd", "Se", "Zn", "Se", "Zn", "Te", "Zn", "Se", "Zn", "Se", "Zn", "Te", "Cd", "Se", "Cd", "Se"], "positions_A": [[0.0, 0.0, 1.045], [0.0, 1.471, 3.135], [2.081, 2.942, 3.135], [2.081, 4.414, 1.045], [0.0, 0.0, 5.224], [0.0, 1.471, 7.314], [2.081, 2.942, 7.314], [2.081, 4.414, 5.224], [0.0, 5.885, 1.045], [0.0, 7.356, 3.135], [2.081, 8.828, 3.135], [2.081, 10.299, 1.045], [0.0, 5.885, 5.224], [0.0, 7.356, 7.314], [2.081, 8.828, 7.314], [2.081, 10.299, 5.224], [4.161, 0.0, 1.045], [4.161, 1.471, 3.135], [6.242, 2.942, 3.135], [6.242, 4.414, 1.045], [4.161, 0.0, 5.224], [4.161, 1.471, 7.314], [6.242, 2.942, 7.314], [6.242, 4.414, 5.224], [4.161, 5.885, 1.045], [4.161, 7.356, 3.135], [6.242, 8.828, 3.135], [6.242, 10.299, 1.045], [4.161, 5.885, 5.224], [4.161, 7.356, 7.314], [6.242, 8.828, 7.314], [6.242, 10.299, 5.224]]}, "structure_after_relaxing": {"cell_A": [[8.323, 0.0, 0.0], [0.0, 11.77, 0.0], [0.0, 0.0, 8.369]], "symbols": ["Zn", "Se", "Zn", "Se", "Zn", "Te", "Zn", "Se", "Zn", "Se", "Cd", "Se", "Zn", "Te", "Cd", "Se", "Cd", "Se", "Zn", "Se", "Zn", "Te", "Zn", "Se", "Zn", "Se", "Zn", "Te", "Cd", "Se", "Cd", "Se"], "positions_A": [[0.063, 0.105, 1.171], [0.018, 1.538, 3.15], [2.057, 2.961, 3.139], [2.094, 4.41, 1.11], [-0.015, 0.023, 5.118], [0.009, 1.493, 7.325], [2.042, 3.134, 7.322], [1.977, 4.341, 5.169], [-0.022, 5.736, 1.17], [-0.095, 7.192, 3.166], [2.045, 8.75, 3.157], [1.976, 10.385, 1.104], [-0.019, 5.721, 5.112], [0.02, 7.117, 7.304], [2.128, 8.926, 7.297], [2.102, 10.481, 5.16], [4.097, 0.127, 1.156], [4.156, 1.67, 3.254], [6.274, 2.925, 3.132], [6.232, 4.371, 1.102], [4.187, 0.05, 5.09], [4.158, 1.617, 7.202], [6.285, 3.095, 7.34], [6.339, 4.298, 5.185], [4.187, 5.802, 1.106], [4.254, 7.304, 3.061], [6.27, 8.692, 3.218], [6.336, 10.288, 1.173], [4.17, 5.797, 5.22], [4.134, 7.206, 7.444], [6.183, 8.843, 7.192], [6.231, 10.382, 5.05]]}}, "superlattice_before_relaxing": {"cell_A": [[8.323, 0.0, 0.0], [0.0, 11.77, 0.0], [0.0, 0.0, 33.022]], "symbols": ["In", "As", "In", "P", "In", "P", "In", "P", "In", "As", "Ga", "P", "In", "P", "In", "P", "Ga", "P", "In", "P", "Ga", "P", "In", "P", "Ga", "As", "In", "P", "In", "P", "In", "P", "In", "As", "In", "P", "In", "P", "In", "P", "In", "As", "Ga", "P", "In", "P", "In", "P", "Ga", "P", "In", "P", "Ga", "P", "In", "P", "Ga", "As", "In", "P", "In", "P", "In", "P", "Zn", "Se", "Zn", "Se", "Zn", "Te", "Zn", "Se", "Zn", "Se", "Cd", "Se", "Zn", "Te", "Cd", "Se", "Cd", "Se", "Zn", "Se", "Zn", "Te", "Zn", "Se", "Zn", "Se", "Zn", "Te", "Cd", "Se", "Cd", "Se", "Zn", "Se", "Zn", "Se", "Zn", "Te", "Zn", "Se", "Zn", "Se", "Cd", "Se", "Zn", "Te", "Cd", "Se", "Cd", "Se", "Zn", "Se", "Zn", "Te", "Zn", "Se", "Zn", "Se", "Zn", "Te", "Cd", "Se", "Cd", "Se"], "positions_A": [[0.019, 11.707, 0.993], [8.32, 1.516, 3.041], [2.182, 2.935, 3.03], [2.196, 4.476, 0.995], [0.019, 11.71, 5.113], [0.005, 1.478, 7.136], [2.132, 2.876, 7.145], [2.094, 4.384, 5.108], [0.014, 5.879, 1.001], [0.107, 7.522, 3.054], [2.151, 8.932, 3.035], [2.193, 10.323, 1.088], [0.017, 5.876, 5.105], [8.317, 7.424, 7.123], [2.138, 8.829, 7.141], [2.204, 10.297, 5.017], [4.15, 11.738, 1.025], [4.16, 1.301, 3.053], [6.136, 2.942, 3.033], [6.121, 4.502, 1.008], [4.151, 11.732, 5.082], [4.143, 1.281, 7.126], [6.18, 2.881, 7.146], [6.228, 4.411, 5.1], [4.141, 5.871, 0.982], [4.068, 7.362, 2.96], [6.189, 8.91, 3.04], [6.134, 10.406, 0.997], [4.146, 5.869, 5.119], [4.158, 7.279, 7.223], [6.177, 8.832, 7.144], [6.127, 10.38, 5.114], [0.019, 11.707, 9.136], [8.32, 1.516, 11.184], [2.182, 2.935, 11.173], [2.196, 4.476, 9.137], [0.019, 11.71, 13.255], [0.005, 1.478, 15.278], [2.132, 2.876, 15.287], [2.094, 4.384, 13.25], [0.014, 5.879, 9.143], [0.107, 7.522, 11.196], [2.151, 8.932, 11.178], [2.193, 10.323, 9.231], [0.017, 5.876, 13.247], [8.317, 7.424, 15.265], [2.138, 8.829, 15.283], [2.204, 10.297, 13.16], [4.15, 11.738, 9.168], [4.16, 1.301, 11.195], [6.136, 2.942, 11.175], [6.121, 4.502, 9.15], [4.151, 11.732, 13.224], [4.143, 1.281, 15.268], [6.18, 2.881, 15.288], [6.228, 4.411, 13.243], [4.141, 5.871, 9.125], [4.068, 7.362, 11.102], [6.189, 8.91, 11.183], [6.134, 10.406, 9.14], [4.146, 5.869, 13.261], [4.158, 7.279, 15.365], [6.177, 8.832, 15.286], [6.127, 10.38, 13.256], [0.063, 0.105, 17.455], [0.018, 1.538, 19.435], [2.057, 2.961, 19.424], [2.094, 4.41, 17.395], [8.307, 0.023, 21.402], [0.009, 1.493, 23.61], [2.042, 3.134, 23.607], [1.977, 4.341, 21.453], [8.3, 5.736, 17.454], [8.227, 7.192, 19.451], [2.045, 8.75, 19.442], [1.976, 10.385, 17.388], [8.303, 5.721, 21.397], [0.02, 7.117, 23.588], [2.128, 8.926, 23.582], [2.102, 10.481, 21.444], [4.097, 0.127, 17.44], [4.156, 1.67, 19.538], [6.274, 2.925, 19.417], [6.232, 4.371, 17.387], [4.187, 0.05, 21.375], [4.158, 1.617, 23.487], [6.285, 3.095, 23.624], [6.339, 4.298, 21.469], [4.187, 5.802, 17.39], [4.254, 7.304, 19.346], [6.27, 8.692, 19.503], [6.336, 10.288, 17.458], [4.17, 5.797, 21.504], [4.134, 7.206, 23.729], [6.183, 8.843, 23.477], [6.231, 10.382, 21.335], [0.063, 0.105, 25.824], [0.018, 1.538, 27.803], [2.057, 2.961, 27.793], [2.094, 4.41, 25.764], [8.307, 0.023, 29.771], [0.009, 1.493, 31.979], [2.042, 3.134, 31.976], [1.977, 4.341, 29.822], [8.3, 5.736, 25.823], [8.227, 7.192, 27.819], [2.045, 8.75, 27.81], [1.976, 10.385, 25.757], [8.303, 5.721, 29.765], [0.02, 7.117, 31.957], [2.128, 8.926, 31.95], [2.102, 10.481, 29.813], [4.097, 0.127, 25.809], [4.156, 1.67, 27.907], [6.274, 2.925, 27.786], [6.232, 4.371, 25.755], [4.187, 0.05, 29.744], [4.158, 1.617, 31.856], [6.285, 3.095, 31.993], [6.339, 4.298, 29.838], [4.187, 5.802, 25.759], [4.254, 7.304, 27.715], [6.27, 8.692, 27.872], [6.336, 10.288, 25.826], [4.17, 5.797, 29.873], [4.134, 7.206, 32.098], [6.183, 8.843, 31.846], [6.231, 10.382, 29.704]]}, "superlattice_after_relaxing": {"cell_A": [[8.323, 0.0, 0.0], [0.0, 11.77, 0.0], [0.0, 0.0, 33.022]], "symbols": ["In", "As", "In", "P", "In", "P", "In", "P", "In", "As", "Ga", "P", "In", "P", "In", "P", "Ga", "P", "In", "P", "Ga", "P", "In", "P", "Ga", "As", "In", "P", "In", "P", "In", "P", "In", "As", "In", "P", "In", "P", "In", "P", "In", "As", "Ga", "P", "In", "P", "In", "P", "Ga", "P", "In", "P", "Ga", "P", "In", "P", "Ga", "As", "In", "P", "In", "P", "In", "P", "Zn", "Se", "Zn", "Se", "Zn", "Te", "Zn", "Se", "Zn", "Se", "Cd", "Se", "Zn", "Te", "Cd", "Se", "Cd", "Se", "Zn", "Se", "Zn", "Te", "Zn", "Se", "Zn", "Se", "Zn", "Te", "Cd", "Se", "Cd", "Se", "Zn", "Se", "Zn", "Se", "Zn", "Te", "Zn", "Se", "Zn", "Se", "Cd", "Se", "Zn", "Te", "Cd", "Se", "Cd", "Se", "Zn", "Se", "Zn", "Te", "Zn", "Se", "Zn", "Se", "Zn", "Te", "Cd", "Se", "Cd", "Se"], "positions_A": [[0.017, 11.673, 1.108], [8.321, 1.559, 3.081], [2.183, 2.971, 3.002], [2.198, 4.438, 0.91], [0.018, 11.727, 5.145], [0.008, 1.496, 7.171], [2.13, 2.902, 7.145], [2.093, 4.407, 5.101], [0.025, 5.8, 1.084], [0.11, 7.533, 3.059], [2.155, 8.94, 3.082], [2.211, 10.359, 1.188], [0.019, 5.9, 5.124], [8.321, 7.433, 7.151], [2.136, 8.841, 7.174], [2.204, 10.309, 5.061], [4.154, 11.735, 1.268], [4.164, 1.362, 3.18], [6.14, 2.982, 3.015], [6.124, 4.492, 0.954], [4.155, 11.741, 5.152], [4.146, 1.31, 7.156], [6.188, 2.905, 7.151], [6.234, 4.435, 5.103], [4.134, 5.82, 1.029], [4.064, 7.365, 2.965], [6.187, 8.911, 3.043], [6.115, 10.44, 1.039], [4.149, 5.885, 5.138], [4.161, 7.294, 7.246], [6.185, 8.844, 7.163], [6.129, 10.383, 5.129], [0.02, 11.735, 9.184], [8.319, 1.523, 11.255], [2.185, 2.941, 11.192], [2.197, 4.488, 9.156], [0.025, 11.723, 13.347], [0.019, 1.445, 15.413], [2.079, 2.901, 15.246], [2.089, 4.431, 13.248], [0.016, 5.895, 9.178], [0.106, 7.553, 11.222], [2.153, 8.951, 11.181], [2.195, 10.347, 9.247], [0.025, 5.907, 13.271], [8.33, 7.279, 15.396], [2.088, 8.741, 15.196], [2.202, 10.309, 13.162], [4.154, 11.756, 9.169], [4.167, 1.311, 11.171], [6.138, 2.96, 11.194], [6.125, 4.517, 9.167], [4.153, 11.755, 13.189], [4.148, 1.441, 15.077], [6.251, 2.867, 15.208], [6.239, 4.469, 13.243], [4.144, 5.886, 9.151], [4.07, 7.38, 11.13], [6.188, 8.938, 11.194], [6.138, 10.427, 9.151], [4.141, 5.909, 13.313], [4.145, 7.272, 15.442], [6.224, 8.696, 15.2], [6.134, 10.387, 13.287], [0.078, 0.158, 17.337], [0.016, 1.507, 19.398], [2.056, 2.925, 19.443], [2.085, 4.451, 17.455], [8.303, 0.006, 21.363], [0.004, 1.464, 23.575], [2.044, 3.089, 23.598], [1.976, 4.311, 21.455], [8.298, 5.885, 17.293], [8.224, 7.181, 19.422], [2.04, 8.742, 19.417], [1.971, 10.347, 17.31], [8.304, 5.7, 21.358], [0.012, 7.102, 23.548], [2.114, 8.919, 23.558], [2.098, 10.47, 21.411], [4.102, 0.135, 17.214], [4.153, 1.612, 19.418], [6.27, 2.908, 19.413], [6.236, 4.406, 17.417], [4.181, 0.048, 21.309], [4.159, 1.576, 23.461], [6.279, 3.065, 23.603], [6.335, 4.277, 21.456], [4.184, 5.878, 17.33], [4.253, 7.302, 19.358], [6.27, 8.68, 19.526], [6.352, 10.294, 17.486], [4.163, 5.774, 21.498], [4.121, 7.196, 23.709], [6.172, 8.826, 23.472], [6.224, 10.373, 21.333], [0.078, 0.065, 25.773], [0.015, 1.517, 27.741], [2.055, 2.934, 27.777], [2.094, 4.378, 25.742], [8.299, -0.008, 29.68], [-0.009, 1.531, 31.842], [2.106, 3.102, 32.007], [1.985, 4.291, 29.822], [8.3, 5.71, 25.771], [8.222, 7.146, 27.774], [2.035, 8.717, 27.82], [1.99, 10.353, 25.754], [8.296, 5.669, 29.721], [-0.002, 7.319, 31.753], [2.197, 9.026, 32.082], [2.093, 10.45, 29.822], [4.103, 0.118, 25.821], [4.153, 1.641, 27.951], [6.269, 2.906, 27.771], [6.225, 4.344, 25.731], [4.185, -0.003, 29.777], [4.161, 1.439, 32.027], [6.212, 3.12, 32.074], [6.327, 4.24, 29.844], [4.183, 5.779, 25.721], [4.248, 7.279, 27.683], [6.268, 8.663, 27.857], [6.337, 10.268, 25.82], [4.174, 5.751, 29.814], [4.155, 7.221, 32.013], [6.114, 9.026, 32.0], [6.228, 10.349, 29.691]]}, "run_times": ["r²SCAN+rVV10 relaxation of a strained layer in VASP, 2 runs (32 atoms): 2,182 to 2,209 s each on 16 vCPUs (AMD EPYC).", "r²SCAN and HSE06 levels of a strained layer in VASP, 2 runs (32 atoms): 2,397 to 2,677 s each on 16 vCPUs (AMD EPYC).", "r²SCAN levels of a strained layer, without and with spin–orbit coupling, in VASP, 2 runs (32 atoms): 672 to 982 s each on 16 vCPUs (AMD EPYC, Intel Xeon).", "r²SCAN relaxation of the superlattice in VASP, 2 runs (128 atoms): 3,035 to 4,390 s each on 60 vCPUs (AMD EPYC, Intel Xeon)."]}